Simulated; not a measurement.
{"formula": "Pd9AgBi2", "space_group": "P4/mmm", "property": "Bader charges", "method": {"name": "r²SCAN, with Bader's analysis of the density", "program": "our DFT code", "known_error": "In our tests on over 100 crystals, our DFT code's and VASP's mean charges of an element differed by 0.01 e in the median, and by about 0.3 e at most, in perchlorates, where our DFT code's match a calculation with all the electrons."}, "notes": ["Sites are numbered by element in the order of the structure's list, and are given only where an element's atoms differ by 0.05 e or more.", "A Bader charge is not an oxidation state: in a salt it's usually smaller, and in an alloy it also counts how the atoms share the space.", "Our own script averages the atoms' charges, and gives any maximum of the density on a bond between two like atoms of a non-metal or metalloid to those atoms.", "Electrons between the atoms, as in an electride, count as an atom's unless the density has a maximum there.", "The values leave out spin–orbit coupling."], "structure": {"cell": {"a": 4.054, "c": 12.132}, "sites": [["Pd", "1a", 0, 0, 0], ["Pd", "2e", 0, 0.5, 0.5], ["Pd", "2g", 0, 0, 0.3356], ["Pd", "4i", 0, 0.5, 0.1608], ["Ag", "1c", 0.5, 0.5, 0], ["Bi", "2h", 0.5, 0.5, 0.3219]], "relaxed_in": "r²SCAN", "starting_structure": "a calculated one from the Alexandria database"}, "values": {"mean_charges_e": {"Pd": -0.18, "Ag": 0.13, "Bi": 0.72}, "charges_of_unlike_sites_e": {"Pd1": -0.08, "Pd2": -0.19, "Pd3": -0.23, "Pd4": -0.16}, "mean_basin_volumes_Å3": {"Pd": 16.4, "Ag": 15.5, "Bi": 18.4}}, "ground_state": {"method": "r²SCAN", "program": "our DFT code", "energy_above_hull_meV_per_atom": 8, "magnetic_order": "none"}, "run_times": {"this_property": ["Our DFT code, r²SCAN single point with Bader charges (12 atoms, 432 k-points): 35 s on 4 vCPUs (AMD EPYC)."]}}